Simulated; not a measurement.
{"formula": "TaIrCuGa", "space_group": "F-43m", "property": "band gap under pressure", "method": {"name": "r²SCAN, from cells of slightly less and more volume with the shape and atoms relaxed, at 0 K", "program": "dft", "known_error": "In our tests of r²SCAN on nine mostly stiff crystals without moments, the gap's dE/d ln V was on average 1.0 eV from the measured one and its dE/dP 7 meV per GPa, though a soft crystal's error per GPa can be many times that."}, "notes": ["The slopes leave out spin–orbit coupling, which can change them.", "The remaining notes are on the crystal's structure and ground state.", "In an intermetallic compound, boride, carbide or silicide of a transition metal, the gap in r²SCAN can be too wide as well as too narrow."], "caution": "Some of these results are doubtful; see the notes after them.", "structure": {"cell": {"a": 6.154}, "sites": [["Ta", "4a", 0, 0, 0], ["Ir", "4c", 0.25, 0.25, 0.25], ["Cu", "4d", 0.75, 0.75, 0.75], ["Ga", "4b", 0.5, 0.5, 0.5]], "relaxed_in": "r²SCAN", "starting_structure": "a calculated one from the Open Quantum Materials Database"}, "values": {"gap_slope_with_pressure_meV_per_GPa": 4.7, "gap_slope_with_log_volume_eV": -1.05, "least_direct_gap_slope_with_log_volume_eV": -1.3, "hydrostatic_bulk_modulus_GPa": 225}, "ground_state": {"method": "r²SCAN", "program": "dft", "energy_above_hull_meV_per_atom": 78, "band_gap_eV": 0.55, "band_gap_with_spin_orbit_eV": 0.53, "magnetic_order": "none"}, "notes_on_the_results": {"notes": ["With 2% less and more volume (steps of 0.02 in ln V), and the shape and atoms relaxed, the pressure changes by +4.71 and −4.30 GPa, which is a bulk modulus of 225 GPa.", "The r²SCAN gap changes by +19 meV when squeezed and by −23 meV when stretched, so dE/d ln V is −1.05 eV and dE/dP is 4.7 meV per GPa.", "The least direct gap changes by +26 meV when squeezed and by −26 meV when stretched, so its dE/d ln V is −1.30 eV and its dE/dP is 5.8 meV per GPa.", "In this method a strain lowers the structure's energy, so it is mechanically unstable, and these results are for it with its symmetry kept."]}, "run_times": {"this_property": ["r²SCAN relaxation in a fixed cell, 3 runs (4 atoms, 9×9×9 k-mesh, 1 step): 8 to 9 s each on 4 vCPUs (Intel Xeon), summing to 25 s.", "r²SCAN single point with band energies, 3 runs (4 atoms, 7×7×7 k-mesh, bands at 35 k-points): 5 s each on 4 vCPUs (AMD EPYC), summing to 15 s.", "Together these used 2.7 vCPU-minutes."]}}